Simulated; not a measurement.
{"formula": "Cu2Cr2O7", "space_group": "C2/c", "property": "magnetocrystalline anisotropy and orbital moments", "method": {"name": "r²SCAN with spin–orbit coupling, by second variation with a local stand-in for r²SCAN's exchange–correlation kernel in the spins' response", "program": "dft", "known_error": "On insulators with first-row d³ or high-spin d⁵ ions in our tests, it missed the measured anisotropy by up to 0.35 meV per magnetic atom."}, "notes": ["The finest k-mesh has 1,152 points, with 158 empty bands and a smearing of 0.1 eV.", "In the calculated order, spins are parallel out to 3.17 Å, and opposed in all of the Cr–Cu pairs at 3.22 Å and in none of the Cr–Cr pairs at 3.24 Å. The real crystal's pattern can be another.", "An element's sites are numbered as they come in the structure.", "The remaining notes are on the crystal's structure and ground state.", "In our tests on ten oxides and oxychlorides of divalent Cu, the gap in r²SCAN with a U missed measured ones by 0.4 eV on average, and was from 1.0 too narrow to 0.4 too wide.", "r²SCAN+U can choose the wrong magnetic order, or give one to a crystal that really has none."], "caution": "Some of these results are doubtful; see the notes after them.", "structure": {"cell": {"a": 7.492, "b": 8.102, "c": 10.075, "beta": 111.55}, "sites": [["Cu", "8f", 0.1916, 0.0706, 0.4893], ["Cr", "8f", 0.2298, 0.2697, 0.7875], ["O", "4e", 0, 0.6481, 0.25], ["O", "8f", 0.1225, 0.0895, 0.103], ["O", "8f", 0.2314, 0.2471, 0.368], ["O", "8f", 0.248, 0.404, 0.1272]], "relaxed_in": "r²SCAN+U (U = 3 eV on Cu and 1 eV on Cr)", "starting_structure": "a guess, made by putting other elements into another crystal's structure, and relaxing or resizing it with learned potentials"}, "values": {"anisotropy_constant_MJ_per_m3": null}, "ground_state": {"method": "r²SCAN+U", "program": "dft", "energy_above_hull_meV_per_atom": 72, "magnetic_order": "ferrimagnetic"}, "notes_on_the_results": {"notes": ["None of the figures below is given as a value, since r²SCAN loses the gap that the crystal has in its ground state.", "Spin–orbit coupling is added to the collinear state by second variation. In r²SCAN the spin moments within atomic spheres are Cu 0.45, Cr −0.52, O2 0.08, O3 0.09, O4 0.06 μB. This calculation leaves out the U, so its moments and gap differ from the ground state's. The magnetic atoms are taken to be those of Cu and Cr.", "The easiest direction comes out as [1 0 −4]. Spins along b cost 0.0089 meV per magnetic atom more, and along [1 0 0.39], the hardest, 0.1215. The barrier between the first two is K = 0.040 MJ/m³.", "Orbital moments within atomic spheres, in second variation, with the spins along [1 0 −4] and then along b, and positive where parallel to the atom's spin: Cu 0.024 and 0.025; Cr −0.012 and −0.008 μB.", "The remaining notes are on the crystal's structure and ground state.", "Another structure of this formula, one built by analogy in space group Fdd2, lies 10 meV per atom below the crystal."]}, "run_times": {"this_property": ["r²SCAN single point with force-theorem magnetic anisotropy, 4 runs (22 atoms, 144 k-points, spin-polarised): from 1.7 min to 7.3 min (1,152-point k-mesh for the non-self-consistent bands) on 16 vCPUs (AMD EPYC), summing to 17 min.", "pymatgen, Ewald sums of magnetic dipoles: 2 s on 4 vCPUs (AMD EPYC).", "Together these used 4.5 vCPU-hours."]}}